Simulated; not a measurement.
{"formula": "Fe5Co4Ge", "space_group": "C2/m", "property": "magnetic moments under pressure", "method": {"name": "r²SCAN, from cells of slightly less and more volume with the shape and atoms relaxed, at 0 K", "program": "dft", "known_error": "In our tests of r²SCAN on three strongly magnetic metals, the net moment's fall with pressure was within 12% of the measured one in two of them, but three times too small in YFe₂, and in 29 crystals whose d ln m/d ln V was 1 or more, another meta-GGA found no magnetic order in half, and typically differed by a factor of two in the rest."}, "notes": ["The remaining notes are on the crystal's structure and ground state.", "r²SCAN puts the magnetic metals Cr, Fe and Co too low in energy beside many of their compounds, so one that has been made can seem unstable, most of all where that element is among its competing phases.", "r²SCAN can give a metal moments that are too large, or that the real one lacks, and can choose the wrong order."], "values": {"log_moment_slope_with_log_volume": 0.52, "hydrostatic_bulk_modulus_GPa": 188}, "structure": {"cell": {"a": 12.084, "b": 4.011, "c": 4.954, "beta": 105.95}, "sites": [["Fe", "2a", 0, 0, 0], ["Fe", "4i", 0.1989, 0, 0.301], ["Fe", "4i", 0.3996, 0, 0.1043], ["Co", "4i", 0.2033, 0, 0.8045], ["Co", "4i", 0.3976, 0, 0.6031], ["Ge", "2c", 0, 0, 0.5]], "relaxed_in": "r²SCAN", "starting_structure": "a calculated one from the Alexandria database"}, "ground_state": {"method": "r²SCAN", "program": "dft", "energy_above_hull_meV_per_atom": 13, "magnetic_order": "ferromagnetic"}, "notes_on_the_results": {"notes": ["With 2% less and more volume (steps of 0.02 in ln V), and the shape and atoms relaxed, in the same magnetic order, the pressure changes by +3.92 and −3.59 GPa, which is a bulk modulus of 188 GPa. Each 1% of volume changes a by 0.33%, b by 0.32% and c by 0.36%, and the angles too.", "The integral of the spin density's size, which is 2.30 μB per atom, changes by −1.05% when squeezed and by +1.01% when stretched, so d ln m/d ln V is 0.52. The net moment changes by −0.187 and +0.173 μB per formula unit."]}, "run_times": {"this_property": ["r²SCAN relaxation in a fixed cell, 7 runs (10 atoms, 800 k-points, spin-polarised): from 37 s (1 step) to 75 s (4 steps) on 16 vCPUs (AMD EPYC), summing to 6.4 min."]}}